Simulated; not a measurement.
{"formula": "Co2Ga9", "space_group": "P2_1/c", "property": "Bader charges", "method": {"name": "r²SCAN, with Bader's analysis of the density", "program": "our DFT code", "known_error": "In our tests on over 100 crystals, our DFT code's and VASP's mean charges of an element differed by 0.01 e in the median, and by about 0.3 e at most, in perchlorates, where our DFT code's match a calculation with all the electrons."}, "notes": ["Sites are numbered by element in the order of the structure's list, and are given only where an element's atoms differ by 0.05 e or more.", "A Bader charge is not an oxidation state: in a salt it's usually smaller, and in an alloy it also counts how the atoms share the space.", "Our own script averages the atoms' charges, and gives any maximum of the density on a bond between two like atoms of a non-metal or metalloid to those atoms.", "Electrons between the atoms, as in an electride, count as an atom's unless the density has a maximum there.", "The remaining notes are on the crystal's structure and ground state.", "r²SCAN puts the magnetic metals Cr, Fe and Co too low in energy beside many of their compounds, so one that has been made can seem unstable, most of all where that element is among its competing phases."], "structure": {"cell": {"a": 6.252, "b": 6.243, "c": 8.547, "beta": 92.44}, "sites": [["Co", "4e", 0.259, 0.1282, 0.8337], ["Ga", "2a", 0, 0, 0], ["Ga", "4e", 0.0897, 0.6981, 0.2195], ["Ga", "4e", 0.2263, 0.1257, 0.5508], ["Ga", "4e", 0.3895, 0.6869, 0.4969], ["Ga", "4e", 0.4007, 0.0121, 0.2743]], "relaxed_in": "r²SCAN", "starting_structure": "a guess, made by putting other elements into another crystal's structure, and relaxing or resizing it with learned potentials"}, "values": {"mean_charges_e": {"Co": -0.57, "Ga": 0.13}, "charges_of_unlike_sites_e": {"Ga1": 0.21, "Ga2": 0.16, "Ga3": 0.1, "Ga4": 0.06, "Ga5": 0.14}, "mean_basin_volumes_Å3": {"Co": 13.3, "Ga": 15.6}}, "ground_state": {"method": "r²SCAN", "program": "our DFT code", "energy_above_hull_meV_per_atom": 29, "magnetic_order": "none"}, "run_times": {"this_property": ["Our DFT code, r²SCAN single point with Bader charges (22 atoms, 280 k-points): 63 s on 16 vCPUs (AMD EPYC)."]}}